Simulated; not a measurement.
{"formula": "Zr2TaC3", "space_group": "I4/mmm", "property": "orbital make-up of the electronic states", "method": {"name": "r²SCAN, with Löwdin's projections of the states", "program": "our DFT code", "known_error": "In our tests on 61 crystals, our DFT code and VASP agreed within 0.05 eV on a centre and 1 point on a share nine times in ten, but another choice of orbitals often changes a share by 10 to 60% of itself, and typically moves a centre by 0.1 eV, or by 0.3 for an early metal's d and 0.7 for a metal's p."}, "notes": ["Our DFT code projects the states on free atoms' orbitals, made orthogonal by Löwdin's method, and our own script averages over energy, so counts and shares are approximate.", "A shell's centre is the mean energy of the middle 80% of its filled states, over all its element's atoms, and its marks are the means around their 10% and 90% points. Its count includes its share of the bonds, so a formally empty shell has one too.", "Energies are from the Fermi level, and states are counted down to −17 eV. A shell may have gaps between its marks, so its centre is a mean and needn't be a level. Weight in a distant band can pull a mark far out, and the centre too.", "Densities of states are of both spins, and are converged to about 5%, except beside narrow peaks and in dips. Those at the Fermi level are averaged over about 0.1 eV, so beside a steep edge they take in its tail.", "The rest of the states lies in shells that aren't named, such as most elements' outer s, or in no orbital, as between the atoms. Most metals' empty p shells aren't projected on, so their neighbours' counts and shares take in part of that weight.", "These states are calculated without spin–orbit coupling, which would split Ta 5d."], "structure": {"cell": {"a": 3.271, "c": 13.836}, "sites": [["Zr", "4e", 0, 0, 0.3345], ["Ta", "2a", 0, 0, 0], ["C", "2b", 0, 0, 0.5], ["C", "4e", 0, 0, 0.1614]], "relaxed_in": "r²SCAN", "starting_structure": "a calculated one from the Alexandria database"}, "values": {"filled_shells": {"Zr 4d": {"electrons_per_atom": 2.8, "centre_eV": null, "lower_mark_eV": null, "upper_mark_eV": -1.8}, "Ta 5d": {"electrons_per_atom": 3.6, "centre_eV": null, "lower_mark_eV": null, "upper_mark_eV": -1.9}, "C 2p": {"electrons_per_atom": 3.3, "centre_eV": -3.59, "lower_mark_eV": -5.5, "upper_mark_eV": -1.6}}, "states_at_the_fermi_level_per_eV_per_atom": 0.21, "mean_states_per_eV_per_atom_in_ranges_from_the_fermi_level": {"−1.5 to 0 eV": 0.17, "−0.3 to 0 eV": 0.21, "0 to 0.3 eV": 0.22, "0 to 1.5 eV": 0.3}, "shares_at_the_fermi_level_percent": {"C 2p": 37, "Zr 4d": 34, "Ta 5d": 25, "the rest": 4}, "states_at_the_fermi_level_per_eV_per_atom_of_its_element": {"Zr 4d": 0.22, "Ta 5d": 0.33, "C 2p": 0.16}}, "ground_state": {"method": "r²SCAN", "program": "our DFT code", "energy_above_hull_meV_per_atom": 30, "magnetic_order": "none"}, "notes_on_the_results": {"notes": ["Part of Zr 4d lies far down, among the s bands, which pull its lower mark down to −10.2 eV, and can pull its centre too, which comes out at −4.07 eV, so neither is given as a value.", "Part of Ta 5d lies far down, among the s bands, which pull its lower mark down to −10.1 eV, and can pull its centre too, which comes out at −4.45 eV, so neither is given as a value.", "Within 1.5 eV of the Fermi level the density of states, per eV and atom and averaged over about 0.1 eV, is highest (0.38) at the upper end of that range. Within 1.5 eV of the Fermi level it is lowest (0.11) at −0.95 eV.", "The remaining notes are on the crystal's structure and ground state.", "The crystal lies 30 meV per atom above another structure of this formula, one from our own calculations in space group C2/m."]}, "run_times": {"this_property": ["Our DFT code, r²SCAN single point with density of states (6 atoms, 11×11×11 k-mesh, 21×21×21 k-mesh for the density of states): 17 s on 16 vCPUs (AMD EPYC)."]}}